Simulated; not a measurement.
{"title": "CH₄(g) → CH₃* + H*, at an adatom and the nearest rest atom (bare In and bare In) on InN(0001)-2×2 with In adatoms", "sort": "dissociative adsorption", "process": "epitaxy on InN from the vapour, or its doping, pretreatment or contamination", "equation": "CH₄(g) → CH₃* + H*", "surface": "InN(0001)-2×2 with In adatoms: the face that ends in In, with one adatom over a second-layer atom (the T4 site) and one rest atom in each 2×2 unit. It is clean. The site is an adatom and the nearest rest atom (In and In), which are bare. In the equation, * marks a group on the surface.", "molecules": ["methane"], "series": [{"series": "dissociative adsorption, as the crystal changes (reaction: CH₄(g) → CH₃* + H*; face: (0001)-2×2 with metal adatoms; cover of the other sites: none; site: an adatom and the nearest rest atom)", "what_changes": "the crystal", "here": "InN, at an adatom and the nearest rest atom (bare In and bare In)"}, {"series": "dissociative adsorption, as the reaction changes (crystal: InN; face: (0001)-2×2 with metal adatoms; cover of the other sites: none; at an adatom and the nearest rest atom (bare In and bare In))", "what_changes": "the reaction", "here": "CH₄(g) → CH₃* + H*"}, {"series": "dissociative adsorption, as the face changes (reaction: CH₄(g) → CH₃* + H*; crystal: InN; cover of the other sites: none)", "what_changes": "the face", "here": "(0001)-2×2 with metal adatoms, at an adatom and the nearest rest atom (bare In and bare In)"}], "method": {"slab": "The slab has 8 atomic layers, and was built at the bulk's r²SCAN+rVV10 lattice constants. Its lowest two layers are held, as is the underside's ending of H on three dangling bonds in four and BF₃ on the fourth. The top's reconstruction and cover were chosen, and weren't tested against others. For this record DFT relaxed all but the 45 held atoms of the slab's 120 (In₅₁B₃N₄₈H₉F₉), in a periodic cell of 12.25 by 12.25 Å at 120° (1.30 nm²) that is 30 Å high.", "dft": "Plane-wave PAW DFT in our DFT code, with a cutoff of 570 eV (around which the plane waves fade out), a 2×2 mesh of k-points shifted from Γ by 0.5 and 0.5 of a step, Gaussian smearing of 0.02 eV and a dipole correction. Each gas is one molecule in a box, at the same cutoff. Structures were converged on r²SCAN+rVV10's own forces, to 0.03 eV/Å unless a doubt says otherwise, by our optimiser, in which a learned potential only chooses the next point. Each energy is then a single point with a search for lower electronic states, magnetic ones included. The values in HSE06-D3(BJ), rev-vdW-DF2 and RPBE are such single points on r²SCAN+rVV10's structures, and not those methods' own minima or saddles. RPBE has no dispersion term, so can put a state that dispersion binds, as it does a large adsorbed molecule, far too high.", "search": "Paths were searched with the potential PET-MAD (PET-MAD-S 1.6, learned from r²SCAN without spin), with D3(BJ) added. From 2 choices of reacting atoms it relaxed 96 poses with the bonds half made, tried to climb from 2 of them to saddles, and drove the bonds from 10 other starts, and found 9 paths, repeats included. The choices were of these sorts: CH₃ goes to the In adatom and H to the In rest atom; CH₃ goes to the In rest atom and H to the In adatom. 3 of the lowest paths were then tried in DFT. The record gives one that runs downhill from the gas if there is one, and otherwise the lowest, preferring those without side reactions. Each saddle has a negative curvature in DFT, and was followed down on both sides. A lower path, or another reaction altogether, may exist. Any barrier between the gas and the path's start wasn't searched for in DFT.", "zero_point_terms": "They are harmonic, from the vibrations of 13 atoms at and around the reacting bonds, with all the others held. Each is for r²SCAN+rVV10's own states, and needn't suit a method whose value is between others.", "warnings": "The optimiser's points go through the program's interface for dynamics, which can warn of a trajectory's energy whenever the search jumps to an unrelated structure. A real change of electronic state at a given structure shows against its single point, and is then listed as a doubt."}, "known_errors": ["This sort of step missed our check against measurements. Against 3 measured activation energies of hydrides' and HCl's sticking on Si(001) and Ge(001), with zero-point terms added and the lowest of our mechanisms for each, r²SCAN+rVV10 was off by 0.33 eV on average (98% of their mean size), and too low in each. On the same structures the error was 0.26 eV (77%) in HSE06-D3(BJ), 0.21 eV (62%) in rev-vdW-DF2, 0.19 eV (57%) in RPBE. An apparent activation energy of sticking is only a rough measure of the saddle's energy from the gas.", "In 94 random steps of this kind, a second search with two to four times the tries found a path more than 0.1 eV lower, or one with no barrier, in 6, where barriers averaged 1.0 eV. Six slower ones hadn't ended, and neither search can find a mechanism that wasn't among its routes.", "On our structures, mostly of non-metals, VASP's single points repeated 133 of r²SCAN+rVV10's barriers to 0.008 eV on average (1% of their mean size), and 159 reaction energies to 0.012 eV (1%). A finer k-mesh moved such values by under 0.01 eV on average (under 1%), and by 0.17 eV at most.", "Energies are electronic ones, extrapolated to no smearing, with no zero-point, thermal or entropy terms and no spin–orbit coupling. They hold for this slab and coverage, and the slab's size wasn't varied for this case."], "doubts": ["Some of these results are doubtful; see the notes after them."], "reacting_bonds": {"site_and_mechanism": "CH₃ goes to the In rest atom and H to the In adatom", "bonds_to_form": ["C121–In3", "H122–In119"], "bonds_to_break": ["C121–H122"]}, "outcome": "One saddle was found on the path.", "values": [{"quantity": "barrier", "definition": "The energy of the saddle less that of the adsorbed complex. The path itself starts 0.08 eV above the latter, and no barrier between those two was calculated.", "eV": {"r²SCAN+rVV10": 1.75, "HSE06-D3(BJ)": 1.81, "rev-vdW-DF2": 1.7, "RPBE": 1.87}, "agreement": "The slab's 3 methods with dispersion span 0.11 eV, or 6% of r²SCAN+rVV10's value.", "zero_point_term_to_add_eV": {"r²SCAN+rVV10": -0.18}}, {"quantity": "saddle's energy from the gas", "definition": "The energy of the saddle less that of the reactants apart. It's negative where the saddle lies below the gas's level.", "eV": {"r²SCAN+rVV10": 1.43, "HSE06-D3(BJ)": 1.45, "rev-vdW-DF2": 1.5, "RPBE": 2.04}, "agreement": "The slab's 3 methods with dispersion agree on the sign, and span 0.07 eV, or 5% of r²SCAN+rVV10's value. RPBE, without dispersion, has the same sign as r²SCAN+rVV10.", "zero_point_term_to_add_eV": {"r²SCAN+rVV10": -0.15}}, {"quantity": "reverse barrier", "definition": "The energy of the saddle less that of the path's end.", "eV": {"r²SCAN+rVV10": 1.78, "HSE06-D3(BJ)": 1.86, "rev-vdW-DF2": 1.66, "RPBE": 1.74}, "agreement": "The slab's 3 methods with dispersion span 0.20 eV, or 11% of r²SCAN+rVV10's value.", "zero_point_term_to_add_eV": {"r²SCAN+rVV10": -0.07}}, {"quantity": "largest rise", "definition": "Each method's own largest rise from one state to a later one, between the reactants and the products, among the states that it calculated. In r²SCAN+rVV10 it's from the adsorbed complex to the saddle.", "eV": {"r²SCAN+rVV10": 1.75, "HSE06-D3(BJ)": 1.81, "rev-vdW-DF2": 1.7, "RPBE": 2.04}, "agreement": "The slab's 3 methods with dispersion span 0.11 eV, or 6% of r²SCAN+rVV10's value.", "zero_point_term_to_add_eV": {"r²SCAN+rVV10": -0.18}}, {"quantity": "adsorption energy", "definition": "The energy of the adsorbed complex less that of the reactants apart. It's negative where the gas binds, before it reacts. Only places near the reacting sites were searched.", "eV": {"r²SCAN+rVV10": -0.32, "HSE06-D3(BJ)": -0.36, "rev-vdW-DF2": -0.2, "RPBE": 0.17}, "agreement": "The slab's 3 methods with dispersion agree on the sign, and span 0.16 eV, or 50% of r²SCAN+rVV10's value. RPBE, without dispersion, has the opposite sign to r²SCAN+rVV10.", "zero_point_term_to_add_eV": {"r²SCAN+rVV10": 0.03}}, {"quantity": "reaction energy", "definition": "The energy of the path's end less that of the reactants apart. It's negative where the step releases energy. The product is the minimum in which this path ends, and may not be the lowest.", "eV": {"r²SCAN+rVV10": -0.35, "HSE06-D3(BJ)": -0.42, "rev-vdW-DF2": -0.15, "RPBE": 0.3}, "agreement": "The slab's 3 methods with dispersion agree on the sign, and span 0.27 eV, or 77% of r²SCAN+rVV10's value. RPBE, without dispersion, has the opposite sign to r²SCAN+rVV10.", "zero_point_term_to_add_eV": {"r²SCAN+rVV10": -0.08}}], "rate_constants": {"about": "log₁₀ of rates in s⁻¹ over one saddle at one site, by harmonic transition-state theory. Each takes its method's energies, and r²SCAN+rVV10's quantum vibrations of the atoms that the zero-point terms cover, with those under 50 cm⁻¹ raised to that. The spread is that of the methods with dispersion. It isn't the whole error, since tunnelling, other paths, anharmonic motion and the other atoms' entropy are left out. None is given where a barrier is too low for the theory, or from a molecule that the method binds by under 3kT. They haven't been checked against measurements, and aren't rates of growth or etching.", "tables": [{"of": "From the gas over the saddle. It's for a free site and an ideal gas at 1 Torr, and holds while adsorbed molecules mostly desorb again. None is given where they would mostly fill the site.", "rates": [{"celsius": 400, "log10_per_second": {"r²SCAN+rVV10": -6.9, "HSE06-D3(BJ)": -7.0, "rev-vdW-DF2": -7.4, "RPBE": -11.4}, "spread_in_decades": 0.5}, {"celsius": 550, "log10_per_second": {"r²SCAN+rVV10": -5.0, "HSE06-D3(BJ)": -5.1, "rev-vdW-DF2": -5.4, "RPBE": -8.7}, "spread_in_decades": 0.4}, {"celsius": 700, "log10_per_second": {"r²SCAN+rVV10": -3.6, "HSE06-D3(BJ)": -3.7, "rev-vdW-DF2": -4.0, "RPBE": -6.7}, "spread_in_decades": 0.4}]}, {"of": "From the adsorbed complex over the saddle. The molecule can desorb instead, so this doesn't rank gases by how readily they react.", "rates": [{"celsius": 400, "log10_per_second": {"r²SCAN+rVV10": -0.4, "HSE06-D3(BJ)": -0.8, "rev-vdW-DF2": null, "RPBE": null}}, {"celsius": 550, "log10_per_second": {"r²SCAN+rVV10": 1.7, "HSE06-D3(BJ)": 1.4, "rev-vdW-DF2": null, "RPBE": null}}, {"celsius": 700, "log10_per_second": {"r²SCAN+rVV10": 3.3, "HSE06-D3(BJ)": 3.0, "rev-vdW-DF2": null, "RPBE": null}}]}, {"of": "Backwards from the path's end over the saddle.", "rates": [{"celsius": 400, "log10_per_second": {"r²SCAN+rVV10": 0.2, "HSE06-D3(BJ)": -0.5, "rev-vdW-DF2": 1.1, "RPBE": 0.5}, "spread_in_decades": 1.6}, {"celsius": 550, "log10_per_second": {"r²SCAN+rVV10": 2.5, "HSE06-D3(BJ)": 2.0, "rev-vdW-DF2": 3.3, "RPBE": 2.8}, "spread_in_decades": 1.3}, {"celsius": 700, "log10_per_second": {"r²SCAN+rVV10": 4.2, "HSE06-D3(BJ)": 3.8, "rev-vdW-DF2": 4.9, "RPBE": 4.4}, "spread_in_decades": 1.1}]}]}, "notes": ["In HSE06-D3(BJ) the total moment of the path's end and the adsorbed complex doesn't fit the number of electrons, since levels are partly filled over the k-points. A state with a gap may lie lower in that method.", "In rev-vdW-DF2 the atoms' moments differ much from r²SCAN+rVV10's in the surface before the step and the saddle.", "In RPBE the atoms' moments differ much from r²SCAN+rVV10's in the surface before the step and the saddle."], "states": {"about": "All of these are r²SCAN+rVV10's, unless a key names another method. An atom's number is its place in the cell, and a bonded neighbour is any atom within about 1.3 times the sum of the covalent radii, which at a saddle can be a mere contact. Energies count from the surface before the step, with any arriving gas far away. An imaginary wavenumber is from DFT's curvature along a direction that the optimiser's model gave, so its size is a lower limit. Stiff vibrations are the harmonic ones above 1300 cm⁻¹, of the atoms around the reacting bonds alone. Atoms' moments are Hirshfeld's. A slab's gap and edges are those of the whole thin slab at its k-points, surface states and underside included, so they aren't the material's own. Those points omit Γ, so they can overstate even the slab's gap, and serve only to compare states. Where a molecule has no bound empty level, its LUMO is a state of its box. The dipole is the whole cell's, and is positive where its positive end is on top.", "in_order": [{"state": "the surface before the step", "is": "a minimum", "bonded_neighbours_Å": {"In3": "N17 2.11, N15 2.11, N13 2.11", "In119": "In1 2.82, In4 2.84, In6 2.84"}, "bader_charges_e": {"In3": 1.45, "In119": 0.04}, "gap_eV": {"r²SCAN+rVV10": 0.1, "HSE06-D3(BJ)": 0.28}, "band_edges_from_the_vacuum_eV": {"r²SCAN+rVV10": {"highest_filled": -4.46, "lowest_empty": -4.36}, "HSE06-D3(BJ)": {"highest_filled": -4.49, "lowest_empty": -4.21}}, "dipole_e_Å": 1.6}, {"state": "the arriving gas", "is": "a molecule of CH₄", "lengths_Å": {"C121–H122": 1.09}, "bonded_neighbours_Å": {"C121": "H123 1.09, H125 1.09, H124 1.09, H122 1.09", "H122": "C121 1.09"}, "bader_charges_e": {"C121": 0.02, "H122": 0.0}, "homo_lumo_gap_eV": {"r²SCAN+rVV10": 9.74, "HSE06-D3(BJ)": 10.18}}, {"state": "the adsorbed complex", "is": "a minimum off the path, the lowest that was found with the gas whole, which may lie at another site", "energy_eV": -0.32, "lengths_Å": {"C121–H122": 1.09, "C121–In3": 3.09, "H122–In3": 2.91}, "bonded_neighbours_Å": {"In3": "N15 2.11, N13 2.11, N17 2.12", "C121": "H123 1.09, H124 1.09, H125 1.09, H122 1.09", "H122": "C121 1.09"}, "bader_charges_e": {"In3": 1.48, "C121": -0.07, "H122": 0.0, "sum over the atoms from the gas": -0.06}, "moments_muB": {"cell": 1.0, "In119": 0.29, "In4": 0.25}, "gap_eV": {"r²SCAN+rVV10": 0.0, "HSE06-D3(BJ)": 0.0}, "dipole_e_Å": 1.78}, {"state": "the path's start", "is": "a minimum", "energy_eV": -0.24, "lengths_Å": {"C121–In3": 3.07, "H122–In119": 3.6, "C121–H122": 1.09}}, {"state": "the saddle", "is": "a saddle", "energy_eV": 1.43, "lengths_Å": {"C121–In3": 2.34, "H122–In119": 2.31, "C121–H122": 1.62}, "angles_deg": {"H122–C121–In3": 75, "C121–H122–In119": 132}, "imaginary_wavenumber_per_cm": 1277, "stiff_vibrations_per_cm": [1422, 1437, 2858, 3062, 3143], "bonded_neighbours_Å": {"In3": "N17 2.16, N13 2.17, N15 2.17, C121 2.34", "In119": "In1 2.79, In4 2.85, In6 2.91", "C121": "H125 1.09, H123 1.09, H124 1.11, In3 2.34", "H122": "none"}, "bader_charges_e": {"In3": 1.52, "In119": 0.1, "C121": -0.4, "H122": -0.09, "sum over the atoms from the gas": -0.44}, "gap_eV": {"r²SCAN+rVV10": 0.1, "HSE06-D3(BJ)": 0.25}, "dipole_e_Å": 1.7}, {"state": "the path's end", "is": "a minimum", "energy_eV": -0.35, "lengths_Å": {"C121–In3": 2.18, "H122–In119": 2.04, "C121–H122": 3.57}, "stiff_vibrations_per_cm": [1438, 1443, 3020, 3111, 3116], "bonded_neighbours_Å": {"In3": "C121 2.18, N15 2.19, N17 2.20, N13 2.21", "In119": "H122 2.04, In4 2.83, In1 2.83, In6 3.27", "C121": "H124 1.09, H123 1.09, H125 1.09, In3 2.18", "H122": "In6 1.89, In119 2.04"}, "bader_charges_e": {"In3": 1.45, "In119": 0.28, "C121": -0.38, "H122": -0.44, "sum over the atoms from the gas": -0.87}, "moments_muB": {"cell": 1.0, "In118": 0.31, "In11": 0.25}, "gap_eV": {"r²SCAN+rVV10": 0.0, "HSE06-D3(BJ)": 0.0}, "dipole_e_Å": 1.75, "other_bonds_since_the_reactants": "In6–H122 formed"}]}, "structures": {"about": "Positions in Å of the reacting groups and the atoms that hold them, with the vacuum along +z. The slab is periodic in its plane, so two bonded atoms may be printed a cell apart. The minima and saddles are r²SCAN+rVV10's.", "the path's start": "In1 4.09 0.00 17.43; In3 1.02 1.77 16.99; In4 7.16 1.78 17.41; In6 4.10 3.54 17.42; N13 2.06 -0.03 16.60; N15 -1.06 1.77 16.60; N17 2.06 3.57 16.61; In119 5.14 1.76 19.38; C121 1.04 1.76 20.06; H122 1.64 2.56 19.64; H123 1.02 1.90 21.14; H124 0.01 1.81 19.70; H125 1.48 0.79 19.84", "the saddle": "In1 4.06 -0.06 17.34; In3 1.09 1.81 17.29; In4 7.11 1.82 17.38; In6 4.04 3.50 17.34; N13 2.04 -0.01 16.58; N15 -0.99 1.77 16.64; N17 2.04 3.59 16.54; In119 5.04 1.63 19.34; C121 1.46 1.96 19.60; H122 2.88 2.33 18.92; H123 1.63 2.88 20.15; H124 0.36 1.83 19.63; H125 1.88 1.09 20.10", "the path's end": "In1 4.02 -0.02 17.34; In3 1.01 1.80 17.47; In4 7.18 1.81 17.39; In6 4.08 3.49 17.23; N13 2.01 0.03 16.59; N15 -1.00 1.80 16.60; N17 2.04 3.54 16.61; In119 5.28 1.41 19.44; C121 1.10 1.73 19.64; H122 4.32 3.18 19.08; H123 1.70 2.57 20.01; H124 0.09 1.81 20.05; H125 1.55 0.79 19.97"}, "notes_on_the_results": {"doubts": ["In the adsorbed complex the surface's own atoms have moments of 0.9 μB in all, which the surface before the step lacks. The values include that change.", "A lower electronic state turned up at the path's end, and was relaxed there. The path itself was followed in a higher one.", "In the path's end and the adsorbed complex the total moment doesn't fit the number of electrons, since levels are partly filled. That is no true spin state of one reacting site."]}, "run_times": ["relaxations with the learned potential PET-MAD and D3(BJ) (120 atoms): 31 s on 8 vCPUs (AMD EPYC).", "search for the step's paths with the learned potential PET-MAD and D3(BJ) (125 atoms): 1,916 s on 16 vCPUs (Intel Xeon).", "r²SCAN+rVV10 relaxation in our DFT code, with the learned potential PET-MAD choosing the steps, 6 runs (120 to 125 atoms): 112 to 1,700 s each on 16 vCPUs (AMD EPYC, Intel Xeon).", "r²SCAN+rVV10 single point in our DFT code, with a search for lower electronic states, 9 runs (120 to 125 atoms): 664 to 1,895 s each on 16 vCPUs (AMD EPYC, Intel Xeon).", "r²SCAN+rVV10 relaxation of a molecule in our DFT code, with the learned potential PET-MAD choosing the steps (5 atoms): 31 s on 8 vCPUs (AMD EPYC).", "r²SCAN+rVV10 single point of a molecule in our DFT code, with a search for lower electronic states (5 atoms): 29 s on 8 vCPUs (AMD EPYC).", "r²SCAN+rVV10 search for saddles and their ends in our DFT code, with the learned potential PET-MAD choosing the steps (125 atoms): 1,872 s on 16 vCPUs (AMD EPYC).", "rev-vdW-DF2 single point of a molecule in our DFT code, with a search for lower electronic states (5 atoms): 23 s on 8 vCPUs (AMD EPYC).", "RPBE single point of a molecule in our DFT code, with a search for lower electronic states (5 atoms): 12 s on 8 vCPUs (AMD EPYC).", "HSE06-D3(BJ) single point of a molecule in our DFT code, with a search for lower electronic states (5 atoms): 23 s on 8 vCPUs (AMD EPYC).", "rev-vdW-DF2 single point in our DFT code, with a search for lower electronic states (120 atoms): 359 s on 16 vCPUs (AMD EPYC).", "RPBE single point in our DFT code, with a search for lower electronic states (120 atoms): 846 s on 16 vCPUs (Intel Xeon).", "HSE06-D3(BJ) single point in our DFT code, with a search for lower electronic states (120 atoms): 36 s on one H100.", "rev-vdW-DF2 single points on 3 structures in our DFT code, with a search for lower electronic states (125 atoms): 2,971 s on 16 vCPUs (AMD EPYC 9755).", "RPBE single points on 3 structures in our DFT code, with a search for lower electronic states (125 atoms): 7,275 s on 16 vCPUs (Intel Xeon).", "HSE06-D3(BJ) single points on 3 structures in our DFT code, with a search for lower electronic states (125 atoms): 111 s on one H100.", "r²SCAN+rVV10 force constants by finite differences in our DFT code, 4 runs (120 to 125 atoms): 1,024 to 10,433 s each on 16 vCPUs (AMD EPYC, Intel Xeon).", "r²SCAN+rVV10 force constants by finite differences in our DFT code (5 atoms): 96 s on 8 vCPUs (AMD EPYC)."]}